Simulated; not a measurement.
{"formula": "Sn3O4", "space_group": "P4_2/mbc", "property": "doping limits", "method": {"name": "r²SCAN supercells of the charged native defects, at one k-point, corrected for their size, and set against HSE06's band edges", "program": "VASP 6.6.1, with our DFT code for the band edges and the permittivity, and pydefect 0.10.1 for the correction", "known_error": "Where two crystals' limits differed by 0.75 eV or more, the one with the lower value had reached the higher measured carrier density in 26 of 26 p-type pairs, mostly against three oxides, and 36 of 47 n-type ones, and in wide gaps the limits can be too hopeful by 0.7 eV or more."}, "notes": ["The limits are from vacancies of Sn and O; interstitial Sn and O; the antisites Sn on O and O on Sn. Net charges are in brackets, with any spin. The elements' usual charges are no guide here, so each is taken with its electrons paired at growing charges of both signs, up to one that is too great for it, and beyond 4 only as far as its ions' full charges lead. Unpaired electrons are tried where one of those states has a level for them. A listed state needn't be the defect's stable one anywhere in the gap, and at a high charge may include carriers that the host traps beside it. A defect that rebuilds its bonds in a way that wasn't calculated may cost less, which would make a limit too hopeful. The supercell has 56 atoms, and its images lie 10.7 Å apart. There, at one mean-value k-point, away from Γ, VASP relaxed 146 defect structures with PBEsol, and then, with r²SCAN, each defect's best at each charge that it held. A relaxation stops, often at its first step in the second functional, once it is predicted to gain under 4 meV more in the first or 8 meV in the second, and that gain is counted. One that runs out of steps may have up to 50 meV left. The size correction (after Kumagai and Oba) uses a static permittivity of 11.0 to 14.0 by axis.", "A limit is the Fermi level at which the first of these native defects costs nothing, and says nothing of whether a dopant dissolves or is shallow.", "The remaining notes are on the crystal's structure and ground state.", "The gap in r²SCAN is typically 20 to 30% too narrow, by our tests."], "values": {"host_band_gap_eV": 2.36, "p_type_limit_above_valence_band_eV": -0.08, "n_type_limit_below_conduction_band_eV": null, "growth_for_these_limits": "the only one that competing phases leave"}, "structure": {"cell": {"a": 8.679, "c": 6.221}, "sites": [["Sn", "4d", 0, 0.5, 0.25], ["Sn", "8h", 0.1482, 0.1657, 0], ["O", "8g", 0.3314, 0.8314, 0.25], ["O", "8h", 0.1002, 0.6245, 0]], "relaxed_in": "r²SCAN", "starting_structure": "a guess, made by putting other elements into another crystal's structure, and relaxing or resizing it with learned potentials"}, "ground_state": {"method": "r²SCAN", "program": "our DFT code", "energy_above_hull_meV_per_atom": 38, "magnetic_order": "none"}, "notes_on_the_results": {"notes": ["Aligned by the mean electrostatic potential, HSE06's valence-band top lies 0.31 eV below r²SCAN's, and its conduction-band bottom 0.21 eV above r²SCAN's, whose gap is 1.84 eV with the supercell's settings. These values leave out spin–orbit coupling, which hardly changes the ground state's gap. The chemical potentials are bounded by the crystal's competing phases, calculated in our DFT code with r²SCAN at 0 K, and by O₂ at 1000 K and 1 bar, with free energies from CODATA and the NIST-JANAF tables. Any lower form of its own formula is ignored. These energies put the crystal 38 meV per atom above its competing phases of other formulas, so it is taken as level with them, which narrows the chemical potentials' range or fixes them.", "p-type limit: −0.08 eV, counted from the valence-band top into the gap, and so inside the band. Only with the Fermi level there would the O vacancy (2+) cost nothing. By HSE06's edges that is too near the edge to tell whether p-type doping is hindered. This is with chemical potentials, counted from the elements at 0 K, of 0.00 eV for Sn and −2.80 eV for O, in equilibrium with elemental Sn and solid SnO₂ from the Materials Project.", "In that growth, with the Fermi level at the valence-band top, the formation energies, in the order in which the donors would pin it, are 0.17 eV for the O vacancy (2+), 0.32 eV for interstitial O (2+), 0.60 eV for the O vacancy (3+, spin 1/2), 0.89 eV for Sn on O (4+), 0.91 eV for interstitial Sn (4+), 0.52 eV for interstitial Sn (2+), 0.90 eV for interstitial Sn (3+, spin 1/2), 1.26 eV for the O vacancy (4+), 1.62 eV for Sn on O (5+, spin 1/2), 2.72 eV for Sn on O (6+), 1.37 eV for Sn on O (3+, spin 1/2), 0.70 eV for the O vacancy (+, spin 1/2), 1.56 eV for Sn on O (2+), 1.30 eV for interstitial O (+, spin 1/2), 1.95 eV for interstitial Sn (+, spin 1/2) and 2.43 eV for Sn on O (+, spin 1/2). Where a defect costs more at a greater charge, by these energies it never takes that charge with the Fermi level in the gap. Around the O vacancy (2+), its 3 nearest Sn (at first 2.07 to 2.13 Å away) move by up to 0.3 Å outwards and 0.2 Å inwards.", "n-type limit: not settled, since the atoms didn't settle around one form of O on Sn (6−), which might pin first. The structures that did settle put it at 0.10 eV or more, counted from the conduction-band bottom into the gap. With the Fermi level at that value, the Sn vacancy (4−) costs nothing. This is in the same growth.", "In that growth, with the Fermi level at the conduction-band bottom, the formation energies, in the order in which the acceptors would pin it, are −0.42 eV for the Sn vacancy (4−), −0.11 eV for the Sn vacancy (2−), 0.98 eV for O on Sn (4−), 0.53 eV for interstitial O (2−), 0.61 eV for the O vacancy (2−), 1.04 eV for the Sn vacancy (3−, spin 1/2), 2.24 eV for O on Sn (6−), 2.57 eV for O on Sn (5−, spin 1/2), 1.66 eV for the O vacancy (3−, spin 1/2), 1.67 eV for O on Sn (3−, spin 1/2), 2.42 eV for the O vacancy (4−), 3.56 eV for Sn on O (4−), 1.09 eV for the O vacancy (−, spin 1/2), 3.33 eV for Sn on O (3−, spin 1/2), 2.42 eV for O on Sn (2−), 2.51 eV for Sn on O (2−), 2.85 eV for interstitial Sn (2−), 1.47 eV for interstitial O (−, spin 1/2), 2.68 eV for Sn on O (−, spin 1/2) and 3.03 eV for interstitial Sn (−, spin 1/2). Where a defect costs more at a greater charge, by these energies it never takes that charge with the Fermi level in the gap. Around the Sn vacancy (4−), its 6 nearest O (at first 2.08 Å away) move by 0.1 to 0.4 Å outwards.", "The Sn vacancy (2+), the Sn vacancy (+), interstitial O (4+), interstitial O (3+), O on Sn (2+) and O on Sn (+) are left out, since each doesn't hold that charge here, and takes electrons from the valence band or from distant atoms. Interstitial Sn (4−), interstitial Sn (3−), interstitial O (4−) and interstitial O (3−) are left out, since each doesn't hold that charge here, and gives electrons to the conduction band or to distant atoms. Whether a defect holds a charge was tested only in PBEsol or r²SCAN, so a state that is left out might be held with the Fermi level between r²SCAN's band edge and HSE06's. The p-type limit lies beyond r²SCAN's own band edge, so such a state could pin the Fermi level sooner. A hole or an electron in a wide orbital that is made of a band's own states is taken to move with that band's edge from r²SCAN to HSE06. The formation energies above include that change, which is 0.61 eV for the O vacancy (4+), 0.31 eV for the O vacancy (3+, spin 1/2), 0.61 eV for Sn on O (6+), 0.31 eV for Sn on O (5+, spin 1/2), 0.31 eV for the Sn vacancy (3−, spin 1/2), 0.42 eV for the O vacancy (4−) and 0.21 eV for the O vacancy (3−, spin 1/2).", "The remaining notes are on the crystal's structure and ground state.", "The crystal's relaxation began in space group Pbam with 28 atoms in the primitive cell, and ended within 0.03 Å of the higher symmetry of space group P4_2/mbc."]}, "run_times": {"this_property": ["Our DFT code, r²SCAN single point (28 atoms, 24 k-points): 21 s on 4 vCPUs (Intel Xeon).", "Our DFT code, r²SCAN single point (28 atoms, 72 k-points): 9 s on 16 vCPUs (Intel Xeon).", "Our DFT code, HSE06 single point with band energies (28 atoms, 36 k-points, bands at 1 k-point): 83 s on 32 vCPUs (Intel Xeon).", "Our DFT code, r²SCAN single point with band energies (28 atoms, 54 k-points, bands at 4 k-points): 8 s on 16 vCPUs (Intel Xeon).", "Our DFT code, r²SCAN DFPT Γ-point phonons, permittivity and Born charges with their ground state (28 atoms, 45 k-points, further k-points of its own for the field's response): 3.1 min on 16 vCPUs (Intel Xeon).", "pydefect, finite-size charge corrections, 182 runs: 1 to 5 s each on 4 vCPUs, summing to 7.3 min.", "Its runs, timed or not, include those on the perfect crystal, and any on an element, but not those behind its hull of competing phases."]}}